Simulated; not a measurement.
{"formula": "Hf5Ge3", "space_group": "P6_3/mcm", "property": "electron–phonon coupling and superconductivity", "method": {"name": "Harmonic phonons and their coupling to the electrons by linear response in PBEsol, with spin–orbit coupling, and then the isotropic Eliashberg equations, with an assumed μ* of 0.13, the conventional value (arXiv:cond-mat/9604124), which we take at the phonons' root mean square energy", "program": "dft", "known_error": "In our tests on 11 heavy superconductors it gave 0.4 to 3.4 times the measured transition temperatures, and typically 0.8 times."}, "notes": ["The mesh of phonons stands for a supercell 16 Å wide. The electrons' smearing of 0.4 eV, with which the phonons were calculated, can hide a weak charge-density wave. For the sums over the Fermi surface, the phonons and their coupling were interpolated onto a much denser mesh.", "With an eighth of the points on the mesh for the Fermi surface, λ comes out within 1%. The full mesh's density of states is within 3% of the converged one. The phonons' own mesh wasn't refined. At q = (0, 0, 0.5) and q = (0.5, 0, 0.5) in the reciprocal axes of the cell that is given, where a distortion would double the primitive cell, the phonons are merely interpolated, so an instability there could be missed.", "A transition temperature of zero means that none was found down to 0.1 K.", "It's in PBEsol since we don't run r²SCAN's linear response with spin–orbit coupling."], "caution": "Some of these results are doubtful; see the notes after them.", "structure": {"cell": {"a": 7.96, "c": 5.53}, "sites": [["Hf", "4d", "1/3", "2/3", 0], ["Hf", "6g", 0.2525, 0, 0.25], ["Ge", "6g", 0.6109, 0, 0.25]], "relaxed_in": "r²SCAN", "starting_structure": "a calculated one from the Materials Project"}, "values": {"electron_phonon_coupling_lambda": 0.25, "lambda_by_the_element_that_moves": {"Hf": 0.19, "Ge": 0.06}, "three_lowest_branches_share_of_lambda_percent": 9, "most_strongly_coupled_share_of_the_zone_that_gives_half_of_lambda_percent": 43, "superconducting_temperature_K": 0.0, "superconducting_temperature_at_other_mu_star_K": {"0.10": 0, "0.16": 0}, "superconducting_temperature_anisotropic_K": 0.0, "sommerfeld_coefficient_with_phonon_enhancement_mJ_per_K2_per_mol_of_formula_units": 8.8, "states_of_both_spins_at_fermi_level_per_eV_per_atom": 0.37, "plasma_energy_eV": 2.9, "root_mean_square_fermi_speed_1e6_m_per_s": 0.4, "coupling_weighted_logarithmic_mean_phonon_energy_meV": 13, "coupling_weighted_root_mean_square_phonon_energy_meV": 16, "lambda_times_mean_square_phonon_energy_meV2": 63, "phonon_energy_below_which_half_of_lambda_lies_meV": 13, "highest_phonon_energy_meV": 32}, "ground_state": {"method": "r²SCAN", "program": "dft", "energy_above_hull_meV_per_atom": 8, "magnetic_order": "none"}, "notes_on_the_results": {"notes": ["The values aren't for the structure given, but for the one to which it relaxes again in PBEsol without spin–orbit coupling, where its volume is 2.1% smaller."]}, "run_times": {"this_property": ["PBEsol single point, 2 runs (16 atoms): 11 s (36 k-points) and 30 s (441 k-points) on 4 vCPUs (AMD EPYC).", "PBEsol relaxation (16 atoms, 175 k-points, 5 steps): 11 s on 16 vCPUs (AMD EPYC).", "PBEsol+SOC DFPT electron–phonon coupling with its ground state, Boltzmann resistivity and Eliashberg equations (16 atoms, 96 k-points, 12-point q-mesh, 2,592-point fine k- and q-mesh): 2.3 h on 60 vCPUs (Intel Xeon).", "Together these used 139 vCPU-hours."]}}